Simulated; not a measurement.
{"formula": "RbNa2BO3", "space_group": "Pmmn", "property": "point defect", "of": {"defect": "Na vacancy"}, "method": {"name": "HSE06 supercell at one k-point, with the atoms held where r²SCAN left them after a search in PBEsol, and corrected for its size", "program": "VASP 6.6.1, with our DFT code for the band gap and the permittivities, and pydefect 0.10.1 for the correction", "known_error": "This sort of defect wasn't checked systematically, but donors' levels deeper than 0.1 eV were 0.3 eV from measured ones on average, and anion vacancies' 0.5 eV; it binds localised holes less deeply than our study in r²SCAN, by up to 2 eV in the widest gaps."}, "notes": ["Charges from +1 to −1 were calculated, in a supercell of 56 atoms whose images lie 10.0 Å apart. There, at one mean-value k-point, away from Γ, VASP relaxed five defect structures with PBEsol, and then, with r²SCAN, the best at each charge that the defect held. A relaxation stops, often at its first step in the second functional, once it is predicted to gain under 4 meV more in the first or 8 meV in the second, and that gain is counted. One that runs out of steps may have up to 50 meV left. The size correction (after Kumagai and Oba) uses a static permittivity of 6.0 to 7.1 by axis.", "The remaining notes are on the crystal's structure and ground state.", "The gap in r²SCAN is typically 20 to 30% too narrow, by our tests."], "caution": "Some of these results are doubtful; see the notes after them.", "values": {"host_band_gap_eV": 4.85, "stable_charges": [0, -1], "further_charges_may_be_stable": true, "transition_levels": [{"charges": "0/-1", "above_valence_band_eV": null, "below_conduction_band_eV": null}]}, "structure": {"origin_choice": 2, "cell": {"a": 5.668, "b": 6.084, "c": 5.526}, "sites": [["Rb", "2a", 0.25, 0.25, 0.1104], ["Na", "4e", 0.25, 0.5187, 0.6343], ["B", "2b", 0.25, 0.75, 0.2133], ["O", "2b", 0.25, 0.75, 0.9639], ["O", "4f", 0.5398, 0.25, 0.655]], "relaxed_in": "r²SCAN", "starting_structure": "a measured one from the Crystallography Open Database"}, "ground_state": {"method": "r²SCAN", "program": "our DFT code", "energy_above_hull_meV_per_atom": 0, "magnetic_order": "none"}, "notes_on_the_results": {"notes": ["VASP then ran HSE06 on two of the defect's structures and on the perfect cell, with the atoms held. Those are the states that were stable in r²SCAN or might become so, and the hybrid hasn't tested any other charge. The valence-band top is the perfect cell's highest level, moved by r²SCAN's step from its k-point to the true top, and the gap of 4.9 eV is HSE06's by our DFT code.", "As the Fermi level rises through the gap, the defect's charge goes from 0 to −1. (0/−1) isn't settled: at a charge of 0, the study in r²SCAN, with self-interaction taken out, traps its hole, and the hybrid binds it less than that study does, and by under 0.6 eV if at all, on a structure from that study. It isn't known whether the defect can turn positive.", "Counting from the valence-band top, the study from r²SCAN's energies, in the same gap, has (0/−1) at 1.40 eV. That study's energy at a charge of 0 isn't plain r²SCAN's, whose self-interaction tends to spread a carrier. The trapped hole's energy is taken from its orbital, as calculated in the same structure without that carrier.", "At a charge of −1, its 5 nearest O (at first 2.30 to 2.44 Å away) move about 0.2 Å outwards, and its nearest B (at first 2.72 Å away) moves about 0.05 Å outwards.", "With self-interaction taken out, the study in r²SCAN traps a hole 1.40 eV from the valence-band top, at a charge of 0. Methods can differ by half an eV or more on such a carrier, even on one structure.", "These further numbers aren't settled. A state at a charge of 0 isn't counted, since a carrier is bound less than in r²SCAN with its self-interaction taken out. If it is counted, then by HSE06's own states, at 0 and −1, (0/−1) lies 0.35 eV above the valence-band top.", "No starting structure put a second hole into the first one's distortion, so a state with two may lie lower than any here, which would deepen its level or add one.", "HSE06 often makes so wide a gap too narrow, by a few tenths of an eV or, in the widest, by over 2 eV, so levels may lie further from one edge or both than is given, and one just inside the true gap may be missed."]}, "run_times": {"this_property": ["Our DFT code, r²SCAN single point (14 atoms, 54 k-points): 8 s on 4 vCPUs (AMD EPYC).", "Our DFT code, HSE06 single point (14 atoms, 36 k-points): 22 s on 16 vCPUs (AMD EPYC).", "Our DFT code, r²SCAN single point with band energies (14 atoms, 108 k-points, bands at 4 k-points): 9 s on 4 vCPUs (AMD EPYC).", "Our DFT code, r²SCAN DFPT Γ-point phonons, permittivity and Born charges with their ground state (14 atoms, 54 k-points, further k-points of its own for the field's response): 25 s on 16 vCPUs (AMD EPYC).", "pydefect, finite-size charge corrections, 11 runs: 2 to 4 s each on 4 vCPUs (AMD EPYC), summing to 28 s.", "Its runs, timed or not, include those on the perfect crystal, and the semilocal search for the defect's structures."]}}